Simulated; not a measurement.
{"formula": "Ca3YZr2As6", "space_group": "C2/m", "property": "optical response and colour of a metal", "method": {"name": "r²SCAN", "program": "dft", "known_error": "In our tests on 21 metals, its reflectance near 633 nm missed the measured one by 4 percentage points in the median, but by 19 to 28 in copper, TiN and AuAl₂, and in an earlier test by 38 in VN."}, "notes": ["The spectrum is that of independent particles, without local fields or spin–orbit coupling. The free electrons' damping isn't calculated, but taken as 0.1 eV. The transitions between bands are smeared by 0.1 eV, and their lifetimes, which would smooth peaks and dips, are left out.", "A reflectance is a flat surface's at normal incidence, and the colour is that of its mirror reflection in daylight. They and ε are means over polarisations. The film is free-standing and has that mean ε, and the sunlight is AM1.5G. The sphere is far smaller than the wavelength, and a value for a range is a mean over photon energy. The dip is the lowest clear local minimum from 390 to 750 nm, and its place is only rough.", "The lowest plasmon is taken as the first energy at which ε₁ rises through zero with an ε₂ under 2, or under 5 if that zero is sharp. The strongest peak of energy loss can lie far higher. Over 8 eV ε₁ often grazes zero, so the plasmon can be many eV wide, and another zero could have counted. Its energy hasn't been tested against measurement."], "values": {"unscreened_plasma_energy_of_free_electrons_eV": 2.62, "least_unscreened_plasma_energy_over_polarisations_eV": 2.12, "polarisation_of_plasmon_and_onset": "in the direction in which the crystal conducts best", "lowest_plasmon_eV": 16.28, "interband_onset_eV": null, "reflectance_percent": {"450 nm": 27, "550 nm": 42, "633 nm": 42, "650 nm": 42}, "permittivity_at_633_nm": {"ε1": 4.0, "ε2": 13}, "dip_in_reflectance": {"wavelength_nm": 450, "reflectance_percent": 27}, "interband_ε2": {"0.5 eV": 16, "0.75 eV": 11, "1 eV": 8.0, "1.25 eV": 13, "1.5 eV": 14, "2 eV": 13, "3 eV": 6.0, "5 eV": 9.2}, "colour_CIELAB": {"L*": 70, "a*": -3, "b*": 17, "C*": 17}, "sunlight_absorbed_by_an_opaque_piece_percent": 61, "daylight_through_a_10_nm_film_percent": 41, "width_of_hyperbolic_range_eV": 0.0, "absorption_of_a_small_sphere_in_water_um2_per_um3": {"400 to 700 nm": 18, "700 to 1350 nm": 6.0}, "mean_interband_ε2_from_800_to_2500_nm": 12}, "structure": {"cell": {"a": 6.982, "b": 12.093, "c": 7.199, "beta": 108.9}, "sites": [["Ca", "2a", 0, 0, 0], ["Ca", "4g", 0, 0.3362, 0], ["Y", "2d", 0, 0.5, 0.5], ["Zr", "4h", 0, 0.1673, 0.5], ["As", "4i", 0.2309, 0, 0.7283], ["As", "8j", 0.2492, 0.3274, 0.7291]], "relaxed_in": "r²SCAN", "starting_structure": "a calculated one from the Alexandria database"}, "ground_state": {"method": "r²SCAN", "program": "dft", "energy_above_hull_meV_per_atom": 29, "magnetic_order": "none"}, "notes_on_the_results": {"notes": ["The free electrons' plasma energy is 2.62 eV (2.8 along a, 2.8 along b and 2.1 perpendicular to the ab plane). The plasmon is given for light polarised in the direction in which the crystal conducts best. That polarisation's ε₁ first rises through zero at 0.83 eV, but with an ε₂ of 11 that is too damped to count as a plasmon. The lowest zero that is sharp, or has little loss, is the plasmon at 16.28 eV.", "Up to 8 eV, the mean ε₂ of the transitions between bands has local peaks of 17 at 0.6 eV, 15 at 1.4 eV and 11 at 4.2 eV. For light polarised in the direction in which the crystal conducts best, the ε₂ of the transitions between bands is already over 1 at 0.3 eV, the lowest energy that is looked at, so no onset is given. A clear window, in which it stays under 1 just above the plasmon, is looked for only where the plasmon lies under 5 eV.", "At 633 nm, by axis, ε is 3.2 + 16i along b, 3.7 + 15i along a and 5.2 + 8.9i perpendicular to the ab plane. Depending on the polarisation, the reflectance runs from 34 to 47%, a contrast of 13 points.", "Between 0.5 and 5 eV, a small sphere of it in water absorbs with its most prominent peak at 2.51 eV, where its cross-section for each volume is 26 μm² per μm³ and ε is 0.08 + 6.4i for the polarisation that absorbs most. By 5 eV that cross-section has risen further, to 40. The sphere's plasmon needs ε₁ near −3.5 and a small ε₂.", "From 5.34 eV to 5.94 eV, ε₁ is negative for one polarisation and positive for another, and that is the widest of several such stretches. But to count as hyperbolic it has to be larger in size than ε₂ in both, and no such range is 0.05 eV wide. Within that stretch it comes nearest at 5.51 eV, where ε is −1.0 + 8.8i at 4° from a and 1.1 + 9.2i nearly perpendicular to the ab plane."]}, "run_times": {"this_property": ["r²SCAN single point with independent-particle optics (12 atoms, 240 k-points, 189 bands, k·p interpolation between the k-points): 68 s on 16 vCPUs (AMD EPYC)."]}}